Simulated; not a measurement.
{"material": "amorphous La₀.₅Ta₀.₅O₁.₂₂N₀.₅₂ on GaN", "family": "amorphous insulators on GaN and silicon carbide", "design": {"channel": "GaN", "host": "Ta", "guest": "La", "share": 0.5, "nitrogen": 0.3}, "what": "one periodic stack of amorphous La₀.₅Ta₀.₅O₁.₂₂N₀.₅₂ and GaN(0001), with two interfaces", "formula": "Ga120La19Ta19H18N142O52", "method": "Quenched from the melt with the learned potential PET-MAD, and partly relaxed in r²SCAN with the channel's inner planes held. The barriers use this stack's line-up, HSE06 edges for the channel, and dielectric-dependent PBE0 edges for the vibrating glass. The channel is two mirrored halves, whose backs are capped with hydrogen and face each other across a gap.", "check_against_measurements": {"summary": "Barriers for holes were compared with 18 photoemission values from three groups, mostly of simple oxides on GaN. A change of insulator within one group's values was 0.63 eV off, against 1.03 eV for predicting no change, but among the metal oxides alone it was hardly better than predicting no change. Barriers for electrons failed the same check (1.6 eV off, no better than no change), and oxynitrides, the interface's own dipole and the other properties are unchecked.", "properties": {"barrier for holes": {"bar": "missed, with an error in a change of 0.63 eV, where 0.5 was allowed and predicting no change gives 1.03", "least_change_taken_as_resolved": "0.65 eV"}}, "failed": {"barrier for electrons": "an error in a change of 1.63 eV, against a bar of 0.50 and 1.60 for predicting no change"}}, "known_limit": "Against 12 measured cases on GaN and SiC, ten of this method's conduction edges were within about 0.8 eV, as often high as low. MgO's was about 3 eV too low, and that of an oxide of Al and Ti 1.5 eV too high. So a change in the barrier for electrons between insulators was no better than predicting none.", "caveats": ["By our own rule, a cell is partly crystallised if its cations' strongest Bragg peak is over half a perfect crystal's. Glassy ones have 0.15 to 0.4 of it, and some lie between.", "The hybrid's gaps of these glasses can miss those of real films by about 2 eV either way. Silica's is 9.9 eV against a measured 8.9 (Afanas'ev and Stesmans, 2000), and MgO's barriers on GaN are 2.3 eV for holes and 0.1 for electrons, against a measured 1.2 and 2.8 (Supardan and colleagues, 2019)."], "against_photoemission": "This very pair wasn't compared. In the check's La₂O₃ on GaN, the barrier for holes is 0.97 eV below one group's measured value. In the check's Ta₂O₅ on GaN, the insulator's conduction edge over the channel's valence edge is 0.78 eV above one group's measured value, and the barrier for holes is 0.44 eV above one group's measured value. Nitrogen moves the valence edge, and this design may miss by another amount.", "quench_ps": 13.8, "partly_crystallised": false, "strongest_bragg_peak_of_the_cations": 0.369, "barriers_ev": {"electrons": 0.751, "holes": 0.34}, "r2scan_gap_at_one_k_point_ev": 2.366, "largest_force_left_ev_angstrom": 0.127, "structure_from_learned_potential": {"lattice_angstrom": [[9.567, 5.524, 0.0], [-9.567, 5.524, 0.0], [0.0, 0.0, 46.27]], "sites_fractional": [["Ga", 0.9891, 0.4934, 0.6073], ["Ga", 0.1588, 0.8209, 0.6062], ["Ga", 0.0, 0.9932, 0.6072], ["Ga", 0.1638, 0.3312, 0.6061], ["Ga", 0.3257, 0.6585, 0.6057], ["Ga", 0.3309, 0.1684, 0.605], ["Ga", 0.5001, 0.4988, 0.6049], ["Ga", 0.6725, 0.8334, 0.6071], ["Ga", 0.4927, 0.9927, 0.6076], ["Ga", 0.6561, 0.319, 0.6044], ["Ga", 0.8318, 0.6664, 0.6039], ["Ga", 0.8236, 0.16, 0.6048], ["N", 0.1589, 0.6566, 0.5918], ["N", 0.3276, 0.9958, 0.5939], ["N", 0.1615, 0.1625, 0.5924], ["N", 0.3316, 0.4959, 0.5919], ["N", 0.4991, 0.8286, 0.5943], ["N", 0.4974, 0.3312, 0.5913], ["N", 0.6639, 0.6658, 0.5919], ["N", 0.8358, 0.9989, 0.5927], ["N", 0.6574, 0.1556, 0.5912], ["N", 0.8227, 0.4924, 0.5925], ["N", 0.9995, 0.8305, 0.5914], ["N", 0.9937, 0.3283, 0.5934], ["Ga", 0.1655, 0.6653, 0.5501], ["Ga", 0.3328, 0.9993, 0.5508], ["Ga", 0.1655, 0.1659, 0.5503], ["Ga", 0.3332, 0.4996, 0.55], ["Ga", 0.5003, 0.833, 0.551], ["Ga", 0.4998, 0.3333, 0.5495], ["Ga", 0.6661, 0.6668, 0.5498], ["Ga", 0.8341, 0.9996, 0.5503], ["Ga", 0.6653, 0.165, 0.5494], ["Ga", 0.8324, 0.499, 0.5502], ["Ga", 0.0007, 0.8338, 0.5497], ["Ga", 0.9996, 0.3333, 0.5506], ["N", 0.0, 0.5, 0.5364], ["N", 0.1667, 0.8333, 0.5364], ["N", 0.0, 0.0, 0.5364], ["N", 0.1667, 0.3333, 0.5364], ["N", 0.3333, 0.6667, 0.5364], ["N", 0.3333, 0.1667, 0.5364], ["N", 0.5, 0.5, 0.5364], ["N", 0.6667, 0.8333, 0.5364], ["N", 0.5, 0.0, 0.5364], ["N", 0.6667, 0.3333, 0.5364], ["N", 0.8333, 0.6667, 0.5364], ["N", 0.8333, 0.1667, 0.5364], ["Ga", 0.0, 0.5, 0.4941], ["Ga", 0.1667, 0.8333, 0.4941], ["Ga", 0.0, 0.0, 0.4941], ["Ga", 0.1667, 0.3333, 0.4941], ["Ga", 0.3333, 0.6667, 0.4941], ["Ga", 0.3333, 0.1667, 0.4941], ["Ga", 0.5, 0.5, 0.4941], ["Ga", 0.6667, 0.8333, 0.4941], ["Ga", 0.5, 0.0, 0.4941], ["Ga", 0.6667, 0.3333, 0.4941], ["Ga", 0.8333, 0.6667, 0.4941], ["Ga", 0.8333, 0.1667, 0.4941], ["N", 0.1667, 0.6667, 0.4803], ["N", 0.3333, 1.0, 0.4803], ["N", 0.1667, 0.1667, 0.4803], ["N", 0.3333, 0.5, 0.4803], ["N", 0.5, 0.8333, 0.4803], ["N", 0.5, 0.3333, 0.4803], ["N", 0.6667, 0.6667, 0.4803], ["N", 0.8333, 1.0, 0.4803], ["N", 0.6667, 0.1667, 0.4803], ["N", 0.8333, 0.5, 0.4803], ["N", 0.0, 0.8333, 0.4803], ["N", 1.0, 0.3333, 0.4803], ["Ga", 0.1667, 0.6667, 0.438], ["Ga", 0.3333, 1.0, 0.438], ["Ga", 0.1667, 0.1667, 0.438], ["Ga", 0.3333, 0.5, 0.438], ["Ga", 0.5, 0.8333, 0.438], ["Ga", 0.5, 0.3333, 0.438], ["Ga", 0.6667, 0.6667, 0.438], ["Ga", 0.8333, 1.0, 0.438], ["Ga", 0.6667, 0.1667, 0.438], ["Ga", 0.8333, 0.5, 0.438], ["Ga", 0.0, 0.8333, 0.438], ["Ga", 1.0, 0.3333, 0.438], ["N", 0.0, 0.5, 0.4242], ["N", 0.1667, 0.8333, 0.4242], ["N", 0.0, 0.0, 0.4242], ["N", 0.1667, 0.3333, 0.4242], ["N", 0.3333, 0.6667, 0.4242], ["N", 0.3333, 0.1667, 0.4242], ["N", 0.5, 0.5, 0.4242], ["N", 0.6667, 0.8333, 0.4242], ["N", 0.5, 0.0, 0.4242], ["N", 0.6667, 0.3333, 0.4242], ["N", 0.8333, 0.6667, 0.4242], ["N", 0.8333, 0.1667, 0.4242], ["Ga", 0.0, 0.5, 0.3819], ["Ga", 0.1667, 0.8333, 0.3819], ["Ga", 0.0, 0.0, 0.3819], ["Ga", 0.1667, 0.3333, 0.3819], ["Ga", 0.3333, 0.6667, 0.3819], ["Ga", 0.3333, 0.1667, 0.3819], ["Ga", 0.5, 0.5, 0.3819], ["Ga", 0.6667, 0.8333, 0.3819], ["Ga", 0.5, 0.0, 0.3819], ["Ga", 0.6667, 0.3333, 0.3819], ["Ga", 0.8333, 0.6667, 0.3819], ["Ga", 0.8333, 0.1667, 0.3819], ["N", 0.1667, 0.6667, 0.368], ["N", 0.3333, 1.0, 0.368], ["N", 0.1667, 0.1667, 0.368], ["N", 0.3333, 0.5, 0.368], ["N", 0.5, 0.8333, 0.368], ["N", 0.5, 0.3333, 0.368], ["N", 0.6667, 0.6667, 0.368], ["N", 0.8333, 1.0, 0.368], ["N", 0.6667, 0.1667, 0.368], ["N", 0.8333, 0.5, 0.368], ["N", 0.0, 0.8333, 0.368], ["N", 1.0, 0.3333, 0.368], ["H", 0.3333, 1.0, 0.346], ["H", 0.1667, 0.1667, 0.346], ["H", 0.3333, 0.5, 0.346], ["H", 0.5, 0.8333, 0.346], ["H", 0.6667, 0.6667, 0.346], ["H", 0.6667, 0.1667, 0.346], ["H", 0.8333, 0.5, 0.346], ["H", 0.0, 0.8333, 0.346], ["H", 1.0, 0.3333, 0.346], ["Ga", 0.9991, 0.4982, 0.0013], ["Ga", 0.1639, 0.8259, 0.0016], ["Ga", 0.0092, 0.0, 0.9988], ["Ga", 0.165, 0.3336, 0.0014], ["Ga", 0.3348, 0.6668, 0.0004], ["Ga", 0.333, 0.1676, 0.003], ["Ga", 0.5013, 0.5021, 0.0], ["Ga", 0.6633, 0.835, 0.0007], ["Ga", 0.4989, 0.0016, 0.9999], ["Ga", 0.6664, 0.3343, 0.001], ["Ga", 0.8331, 0.6737, 0.999], ["Ga", 0.8319, 0.1659, 0.0015], ["N", 0.1668, 0.6619, 0.0149], ["N", 0.3302, 0.998, 0.0138], ["N", 0.1669, 0.1681, 0.0145], ["N", 0.3338, 0.5, 0.014], ["N", 0.4979, 0.8351, 0.0146], ["N", 0.501, 0.3348, 0.0145], ["N", 0.6652, 0.6691, 0.0139], ["N", 0.8377, 0.9993, 0.0126], ["N", 0.6648, 0.1674, 0.0147], ["N", 0.8329, 0.5036, 0.0127], ["N", 0.0012, 0.8326, 0.0144], ["N", 0.9977, 0.3325, 0.0152], ["Ga", 0.1671, 0.6659, 0.0567], ["Ga", 0.3332, 0.9993, 0.0563], ["Ga", 0.1659, 0.1665, 0.0565], ["Ga", 0.3337, 0.5002, 0.0561], ["Ga", 0.4997, 0.8335, 0.0564], ["Ga", 0.5006, 0.3341, 0.0566], ["Ga", 0.6666, 0.667, 0.056], ["Ga", 0.8344, 0.9997, 0.0556], ["Ga", 0.6663, 0.1666, 0.0565], ["Ga", 0.8335, 0.501, 0.0558], ["Ga", 0.9999, 0.8333, 0.0562], ["Ga", 0.9998, 0.3334, 0.0568], ["N", 0.0, 0.5, 0.07], ["N", 0.1667, 0.8333, 0.07], ["N", 0.0, 0.0, 0.07], ["N", 0.1667, 0.3333, 0.07], ["N", 0.3333, 0.6667, 0.07], ["N", 0.3333, 0.1667, 0.07], ["N", 0.5, 0.5, 0.07], ["N", 0.6667, 0.8333, 0.07], ["N", 0.5, 0.0, 0.07], ["N", 0.6667, 0.3333, 0.07], ["N", 0.8333, 0.6667, 0.07], ["N", 0.8333, 0.1667, 0.07], ["Ga", 0.0, 0.5, 0.1123], ["Ga", 0.1667, 0.8333, 0.1123], ["Ga", 0.0, 0.0, 0.1123], ["Ga", 0.1667, 0.3333, 0.1123], ["Ga", 0.3333, 0.6667, 0.1123], ["Ga", 0.3333, 0.1667, 0.1123], ["Ga", 0.5, 0.5, 0.1123], ["Ga", 0.6667, 0.8333, 0.1123], ["Ga", 0.5, 0.0, 0.1123], ["Ga", 0.6667, 0.3333, 0.1123], ["Ga", 0.8333, 0.6667, 0.1123], ["Ga", 0.8333, 0.1667, 0.1123], ["N", 0.1667, 0.6667, 0.1261], ["N", 0.3333, 1.0, 0.1261], ["N", 0.1667, 0.1667, 0.1261], ["N", 0.3333, 0.5, 0.1261], ["N", 0.5, 0.8333, 0.1261], ["N", 0.5, 0.3333, 0.1261], ["N", 0.6667, 0.6667, 0.1261], ["N", 0.8333, 1.0, 0.1261], ["N", 0.6667, 0.1667, 0.1261], ["N", 0.8333, 0.5, 0.1261], ["N", 0.0, 0.8333, 0.1261], ["N", 1.0, 0.3333, 0.1261], ["Ga", 0.1667, 0.6667, 0.1684], ["Ga", 0.3333, 1.0, 0.1684], ["Ga", 0.1667, 0.1667, 0.1684], ["Ga", 0.3333, 0.5, 0.1684], ["Ga", 0.5, 0.8333, 0.1684], ["Ga", 0.5, 0.3333, 0.1684], ["Ga", 0.6667, 0.6667, 0.1684], ["Ga", 0.8333, 1.0, 0.1684], ["Ga", 0.6667, 0.1667, 0.1684], ["Ga", 0.8333, 0.5, 0.1684], ["Ga", 0.0, 0.8333, 0.1684], ["Ga", 1.0, 0.3333, 0.1684], ["N", 0.0, 0.5, 0.1822], ["N", 0.1667, 0.8333, 0.1822], ["N", 0.0, 0.0, 0.1822], ["N", 0.1667, 0.3333, 0.1822], ["N", 0.3333, 0.6667, 0.1822], ["N", 0.3333, 0.1667, 0.1822], ["N", 0.5, 0.5, 0.1822], ["N", 0.6667, 0.8333, 0.1822], ["N", 0.5, 0.0, 0.1822], ["N", 0.6667, 0.3333, 0.1822], ["N", 0.8333, 0.6667, 0.1822], ["N", 0.8333, 0.1667, 0.1822], ["Ga", 0.0, 0.5, 0.2245], ["Ga", 0.1667, 0.8333, 0.2245], ["Ga", 0.0, 0.0, 0.2245], ["Ga", 0.1667, 0.3333, 0.2245], ["Ga", 0.3333, 0.6667, 0.2245], ["Ga", 0.3333, 0.1667, 0.2245], ["Ga", 0.5, 0.5, 0.2245], ["Ga", 0.6667, 0.8333, 0.2245], ["Ga", 0.5, 0.0, 0.2245], ["Ga", 0.6667, 0.3333, 0.2245], ["Ga", 0.8333, 0.6667, 0.2245], ["Ga", 0.8333, 0.1667, 0.2245], ["N", 0.1667, 0.6667, 0.2384], ["N", 0.3333, 1.0, 0.2384], ["N", 0.1667, 0.1667, 0.2384], ["N", 0.3333, 0.5, 0.2384], ["N", 0.5, 0.8333, 0.2384], ["N", 0.5, 0.3333, 0.2384], ["N", 0.6667, 0.6667, 0.2384], ["N", 0.8333, 1.0, 0.2384], ["N", 0.6667, 0.1667, 0.2384], ["N", 0.8333, 0.5, 0.2384], ["N", 0.0, 0.8333, 0.2384], ["N", 1.0, 0.3333, 0.2384], ["H", 0.3333, 1.0, 0.2604], ["H", 0.1667, 0.1667, 0.2604], ["H", 0.3333, 0.5, 0.2604], ["H", 0.5, 0.8333, 0.2604], ["H", 0.6667, 0.6667, 0.2604], ["H", 0.6667, 0.1667, 0.2604], ["H", 0.8333, 0.5, 0.2604], ["H", 0.0, 0.8333, 0.2604], ["H", 1.0, 0.3333, 0.2604], ["La", 0.0824, 0.9271, 0.8435], ["O", 0.4063, 0.1552, 0.7555], ["O", 0.5939, 0.2976, 0.8283], ["O", 0.6311, 0.2736, 0.6444], ["O", 0.025, 0.1042, 0.8428], ["La", 0.4291, 0.934, 0.7385], ["La", 0.4193, 0.2998, 0.7975], ["O", 0.0089, 0.4977, 0.9602], ["O", 0.534, 0.2193, 0.9123], ["O", 0.1492, 0.0242, 0.8884], ["N", 0.5072, 0.0086, 0.9591], ["O", 0.8523, 0.1851, 0.7552], ["Ta", 0.6773, 0.1812, 0.9367], ["O", 0.0355, 0.656, 0.91], ["O", 0.4937, 0.1478, 0.6995], ["O", 0.1452, 0.4436, 0.7607], ["Ta", 0.5418, 0.5946, 0.7263], ["N", 0.9105, 0.456, 0.8206], ["O", 0.7689, 0.4861, 0.8691], ["O", 0.3408, 0.6711, 0.8002], ["O", 0.8599, 0.7049, 0.8284], ["O", 0.8093, 0.7483, 0.8992], ["Ta", 0.4644, 0.3185, 0.9384], ["Ta", 0.2156, 0.3618, 0.7351], ["N", 0.3716, 0.3669, 0.91], ["La", 0.4988, 0.7757, 0.6736], ["O", 0.3011, 0.822, 0.6984], ["O", 0.8293, 0.7015, 0.9601], ["O", 0.1391, 0.3306, 0.9622], ["O", 0.2303, 0.8399, 0.7648], ["O", 0.3684, 0.5034, 0.6973], ["La", 0.2209, 0.9726, 0.9307], ["Ta", 0.5398, 0.8519, 0.8138], ["Ta", 0.8447, 0.8238, 0.6738], ["O", 0.6303, 0.9968, 0.6989], ["La", 0.1199, 0.9696, 0.7593], ["O", 0.6544, 0.6875, 0.6912], ["Ta", 0.4588, 0.2764, 0.7231], ["N", 0.4291, 0.7342, 0.8523], ["O", 0.3383, 0.1963, 0.645], ["La", 0.809, 0.5608, 0.9246], ["N", 0.9117, 0.7092, 0.7009], ["La", 0.2653, 0.9903, 0.6709], ["N", 0.5115, 0.6918, 0.9123], ["N", 0.6393, 0.4558, 0.7182], ["La", 0.6217, 0.1723, 0.8653], ["N", 0.4912, 0.4843, 0.9591], ["O", 0.6467, 0.8513, 0.9607], ["La", 0.1633, 0.2427, 0.8805], ["La", 0.7512, 0.9453, 0.7394], ["La", 0.747, 0.484, 0.6678], ["N", 0.076, 0.3567, 0.7067], ["La", 0.8477, 0.9149, 0.9326], ["O", 0.9988, 0.9774, 0.6479], ["Ta", 0.9148, 0.3346, 0.7283], ["O", 0.1495, 0.7266, 0.8525], ["O", 0.336, 0.1735, 0.9617], ["N", 0.8263, 0.1887, 0.9612], ["O", 0.1528, 0.7979, 0.6455], ["N", 0.1797, 0.3339, 0.647], ["La", 0.0954, 0.6159, 0.7817], ["O", 0.6743, 0.5216, 0.7939], ["Ta", 0.7799, 0.7363, 0.792], ["Ta", 0.3382, 0.3578, 0.6654], ["Ta", 0.648, 0.1412, 0.6718], ["N", 0.322, 0.8149, 0.9117], ["Ta", 0.1667, 0.6428, 0.9365], ["O", 0.1998, 0.071, 0.8036], ["O", 0.0425, 0.9916, 0.9596], ["O", 0.2522, 0.3693, 0.8048], ["O", 0.9524, 0.4842, 0.6463], ["N", 0.9021, 0.9651, 0.7025], ["Ta", 0.4997, 0.8559, 0.9362], ["O", 0.9002, 0.9383, 0.7834], ["N", 0.3434, 0.671, 0.9585], ["O", 0.7816, 0.1376, 0.6448], ["O", 0.1255, 0.19, 0.7542], ["N", 0.1684, 0.4869, 0.9149], ["O", 0.9868, 0.1656, 0.9135], ["O", 0.3899, 0.9953, 0.8581], ["Ta", 0.992, 0.3097, 0.9364], ["N", 0.4148, 0.4205, 0.7487], ["Ta", 0.3262, 0.8132, 0.8695], ["O", 0.6529, 0.332, 0.9594], ["La", 0.9741, 0.1658, 0.672], ["O", 0.644, 0.0138, 0.8356], ["N", 0.6482, 0.7658, 0.8147], ["Ta", 0.8307, 0.61, 0.7348], ["O", 0.9441, 0.7247, 0.7703], ["O", 0.8355, 0.6853, 0.6433], ["N", 0.7909, 0.2856, 0.6961], ["O", 0.5071, 0.4859, 0.6456], ["N", 0.9334, 0.5088, 0.7411], ["La", 0.997, 0.4919, 0.8714], ["La", 0.6263, 0.6843, 0.8683], ["O", 0.1612, 0.7891, 0.9622], ["Ta", 0.3229, 0.5327, 0.8282], ["N", 0.7076, 0.699, 0.7514], ["La", 0.1333, 0.6066, 0.6761], ["O", 0.3102, 0.6458, 0.6452], ["O", 0.7075, 0.8475, 0.6471], ["N", 0.2921, 0.2335, 0.7016], ["O", 0.1658, 0.4432, 0.8518], ["N", 0.8335, 0.3141, 0.911], ["O", 0.632, 0.0148, 0.9104], ["La", 0.0121, 0.1928, 0.7994], ["O", 0.4828, 0.9859, 0.6485], ["Ta", 0.3771, 0.5328, 0.931], ["Ta", 0.7614, 0.4836, 0.8276], ["O", 0.5006, 0.7429, 0.7292], ["O", 0.456, 0.4893, 0.8422], ["O", 0.568, 0.9318, 0.7767]]}, "structure_after_r2scan": {"lattice_angstrom": [[9.567, 5.524, 0.0], [-9.567, 5.524, 0.0], [0.0, 0.0, 46.27]], "sites_fractional": [["Ga", 0.9922, 0.4967, 0.6072], ["Ga", 0.1615, 0.825, 0.6064], ["Ga", 0.0017, 0.9958, 0.607], ["Ga", 0.167, 0.3339, 0.6062], ["Ga", 0.3274, 0.6612, 0.6065], ["Ga", 0.3331, 0.1711, 0.6048], ["Ga", 0.5024, 0.5007, 0.6048], ["Ga", 0.6742, 0.8356, 0.6072], ["Ga", 0.4958, 0.996, 0.6079], ["Ga", 0.6594, 0.3222, 0.6046], ["Ga", 0.8342, 0.6692, 0.604], ["Ga", 0.8252, 0.1618, 0.6049], ["N", 0.1615, 0.66, 0.592], ["N", 0.3305, 0.9987, 0.5937], ["N", 0.1635, 0.1648, 0.5922], ["N", 0.3342, 0.4991, 0.592], ["N", 0.5009, 0.831, 0.5944], ["N", 0.5002, 0.3334, 0.5912], ["N", 0.666, 0.6681, 0.5918], ["N", 0.8371, 0.0009, 0.5925], ["N", 0.6597, 0.1584, 0.5911], ["N", 0.8253, 0.4952, 0.5924], ["N", 0.0016, 0.8331, 0.5913], ["N", 0.9959, 0.3306, 0.5934], ["Ga", 0.1658, 0.6656, 0.5503], ["Ga", 0.3331, 0.9997, 0.551], ["Ga", 0.1657, 0.1661, 0.5503], ["Ga", 0.3333, 0.5, 0.5502], ["Ga", 0.5004, 0.8332, 0.5513], ["Ga", 0.5001, 0.3335, 0.5496], ["Ga", 0.6663, 0.6671, 0.55], ["Ga", 0.8342, 0.9999, 0.5504], ["Ga", 0.6654, 0.1652, 0.5496], ["Ga", 0.8325, 0.4993, 0.5503], ["Ga", 0.0009, 0.8341, 0.5498], ["Ga", 0.9998, 0.3334, 0.5508], ["N", 0.0, 0.5, 0.5364], ["N", 0.1667, 0.8333, 0.5364], ["N", 0.0, 0.0, 0.5364], ["N", 0.1667, 0.3333, 0.5364], ["N", 0.3333, 0.6667, 0.5364], ["N", 0.3333, 0.1667, 0.5364], ["N", 0.5, 0.5, 0.5364], ["N", 0.6667, 0.8333, 0.5364], ["N", 0.5, 0.0, 0.5364], ["N", 0.6667, 0.3333, 0.5364], ["N", 0.8333, 0.6667, 0.5364], ["N", 0.8333, 0.1667, 0.5364], ["Ga", 0.0, 0.5, 0.4941], ["Ga", 0.1667, 0.8333, 0.4941], ["Ga", 0.0, 0.0, 0.4941], ["Ga", 0.1667, 0.3333, 0.4941], ["Ga", 0.3333, 0.6667, 0.4941], ["Ga", 0.3333, 0.1667, 0.4941], ["Ga", 0.5, 0.5, 0.4941], ["Ga", 0.6667, 0.8333, 0.4941], ["Ga", 0.5, 0.0, 0.4941], ["Ga", 0.6667, 0.3333, 0.4941], ["Ga", 0.8333, 0.6667, 0.4941], ["Ga", 0.8333, 0.1667, 0.4941], ["N", 0.1667, 0.6667, 0.4803], ["N", 0.3333, 1.0, 0.4803], ["N", 0.1667, 0.1667, 0.4803], ["N", 0.3333, 0.5, 0.4803], ["N", 0.5, 0.8333, 0.4803], ["N", 0.5, 0.3333, 0.4803], ["N", 0.6667, 0.6667, 0.4803], ["N", 0.8333, 1.0, 0.4803], ["N", 0.6667, 0.1667, 0.4803], ["N", 0.8333, 0.5, 0.4803], ["N", 0.0, 0.8333, 0.4803], ["N", 1.0, 0.3333, 0.4803], ["Ga", 0.1667, 0.6667, 0.438], ["Ga", 0.3333, 1.0, 0.438], ["Ga", 0.1667, 0.1667, 0.438], ["Ga", 0.3333, 0.5, 0.438], ["Ga", 0.5, 0.8333, 0.438], ["Ga", 0.5, 0.3333, 0.438], ["Ga", 0.6667, 0.6667, 0.438], ["Ga", 0.8333, 1.0, 0.438], ["Ga", 0.6667, 0.1667, 0.438], ["Ga", 0.8333, 0.5, 0.438], ["Ga", 0.0, 0.8333, 0.438], ["Ga", 1.0, 0.3333, 0.438], ["N", 0.0, 0.5, 0.4242], ["N", 0.1667, 0.8333, 0.4242], ["N", 0.0, 0.0, 0.4242], ["N", 0.1667, 0.3333, 0.4242], ["N", 0.3333, 0.6667, 0.4242], ["N", 0.3333, 0.1667, 0.4242], ["N", 0.5, 0.5, 0.4242], ["N", 0.6667, 0.8333, 0.4242], ["N", 0.5, 0.0, 0.4242], ["N", 0.6667, 0.3333, 0.4242], ["N", 0.8333, 0.6667, 0.4242], ["N", 0.8333, 0.1667, 0.4242], ["Ga", 0.0, 0.5, 0.3819], ["Ga", 0.1667, 0.8333, 0.3819], ["Ga", 0.0, 0.0, 0.3819], ["Ga", 0.1667, 0.3333, 0.3819], ["Ga", 0.3333, 0.6667, 0.3819], ["Ga", 0.3333, 0.1667, 0.3819], ["Ga", 0.5, 0.5, 0.3819], ["Ga", 0.6667, 0.8333, 0.3819], ["Ga", 0.5, 0.0, 0.3819], ["Ga", 0.6667, 0.3333, 0.3819], ["Ga", 0.8333, 0.6667, 0.3819], ["Ga", 0.8333, 0.1667, 0.3819], ["N", 0.1667, 0.6667, 0.368], ["N", 0.3333, 1.0, 0.368], ["N", 0.1667, 0.1667, 0.368], ["N", 0.3333, 0.5, 0.368], ["N", 0.5, 0.8333, 0.368], ["N", 0.5, 0.3333, 0.368], ["N", 0.6667, 0.6667, 0.368], ["N", 0.8333, 1.0, 0.368], ["N", 0.6667, 0.1667, 0.368], ["N", 0.8333, 0.5, 0.368], ["N", 0.0, 0.8333, 0.368], ["N", 1.0, 0.3333, 0.368], ["H", 0.3333, 1.0, 0.346], ["H", 0.1667, 0.1667, 0.346], ["H", 0.3333, 0.5, 0.346], ["H", 0.5, 0.8333, 0.346], ["H", 0.6667, 0.6667, 0.346], ["H", 0.6667, 0.1667, 0.346], ["H", 0.8333, 0.5, 0.346], ["H", 0.0, 0.8333, 0.346], ["H", 1.0, 0.3333, 0.346], ["Ga", 0.0013, 0.5001, 0.0009], ["Ga", 0.1655, 0.8275, 0.0014], ["Ga", 0.0105, 0.0013, 0.9989], ["Ga", 0.167, 0.3356, 0.001], ["Ga", 0.3365, 0.6682, 1.0], ["Ga", 0.3341, 0.1685, 0.0027], ["Ga", 0.5035, 0.5035, 0.9997], ["Ga", 0.6647, 0.8363, 0.0004], ["Ga", 0.5007, 0.0034, 0.9994], ["Ga", 0.6685, 0.3359, 0.0009], ["Ga", 0.8349, 0.6754, 0.9988], ["Ga", 0.8341, 0.1678, 0.0011], ["N", 0.1686, 0.6635, 0.0148], ["N", 0.3319, 0.9993, 0.0138], ["N", 0.1686, 0.1699, 0.0144], ["N", 0.336, 0.5015, 0.0139], ["N", 0.4997, 0.8367, 0.0144], ["N", 0.5024, 0.3356, 0.0144], ["N", 0.667, 0.6706, 0.0138], ["N", 0.8391, 0.0007, 0.0127], ["N", 0.6669, 0.169, 0.0145], ["N", 0.8351, 0.5053, 0.0127], ["N", 0.003, 0.834, 0.0145], ["N", 0.9999, 0.3345, 0.015], ["Ga", 0.1672, 0.666, 0.0565], ["Ga", 0.3334, 0.9994, 0.0561], ["Ga", 0.1661, 0.1668, 0.0564], ["Ga", 0.3339, 0.5004, 0.0559], ["Ga", 0.4998, 0.8337, 0.0561], ["Ga", 0.5006, 0.3342, 0.0564], ["Ga", 0.6667, 0.6672, 0.0558], ["Ga", 0.8344, 0.9998, 0.0555], ["Ga", 0.6663, 0.1667, 0.0563], ["Ga", 0.8337, 0.5013, 0.0556], ["Ga", 0.0, 0.8333, 0.0561], ["Ga", 0.9999, 0.3336, 0.0565], ["N", 0.0, 0.5, 0.07], ["N", 0.1667, 0.8333, 0.07], ["N", 0.0, 0.0, 0.07], ["N", 0.1667, 0.3333, 0.07], ["N", 0.3333, 0.6667, 0.07], ["N", 0.3333, 0.1667, 0.07], ["N", 0.5, 0.5, 0.07], ["N", 0.6667, 0.8333, 0.07], ["N", 0.5, 0.0, 0.07], ["N", 0.6667, 0.3333, 0.07], ["N", 0.8333, 0.6667, 0.07], ["N", 0.8333, 0.1667, 0.07], ["Ga", 0.0, 0.5, 0.1123], ["Ga", 0.1667, 0.8333, 0.1123], ["Ga", 0.0, 0.0, 0.1123], ["Ga", 0.1667, 0.3333, 0.1123], ["Ga", 0.3333, 0.6667, 0.1123], ["Ga", 0.3333, 0.1667, 0.1123], ["Ga", 0.5, 0.5, 0.1123], ["Ga", 0.6667, 0.8333, 0.1123], ["Ga", 0.5, 0.0, 0.1123], ["Ga", 0.6667, 0.3333, 0.1123], ["Ga", 0.8333, 0.6667, 0.1123], ["Ga", 0.8333, 0.1667, 0.1123], ["N", 0.1667, 0.6667, 0.1261], ["N", 0.3333, 1.0, 0.1261], ["N", 0.1667, 0.1667, 0.1261], ["N", 0.3333, 0.5, 0.1261], ["N", 0.5, 0.8333, 0.1261], ["N", 0.5, 0.3333, 0.1261], ["N", 0.6667, 0.6667, 0.1261], ["N", 0.8333, 1.0, 0.1261], ["N", 0.6667, 0.1667, 0.1261], ["N", 0.8333, 0.5, 0.1261], ["N", 0.0, 0.8333, 0.1261], ["N", 1.0, 0.3333, 0.1261], ["Ga", 0.1667, 0.6667, 0.1684], ["Ga", 0.3333, 1.0, 0.1684], ["Ga", 0.1667, 0.1667, 0.1684], ["Ga", 0.3333, 0.5, 0.1684], ["Ga", 0.5, 0.8333, 0.1684], ["Ga", 0.5, 0.3333, 0.1684], ["Ga", 0.6667, 0.6667, 0.1684], ["Ga", 0.8333, 1.0, 0.1684], ["Ga", 0.6667, 0.1667, 0.1684], ["Ga", 0.8333, 0.5, 0.1684], ["Ga", 0.0, 0.8333, 0.1684], ["Ga", 1.0, 0.3333, 0.1684], ["N", 0.0, 0.5, 0.1822], ["N", 0.1667, 0.8333, 0.1822], ["N", 0.0, 0.0, 0.1822], ["N", 0.1667, 0.3333, 0.1822], ["N", 0.3333, 0.6667, 0.1822], ["N", 0.3333, 0.1667, 0.1822], ["N", 0.5, 0.5, 0.1822], ["N", 0.6667, 0.8333, 0.1822], ["N", 0.5, 0.0, 0.1822], ["N", 0.6667, 0.3333, 0.1822], ["N", 0.8333, 0.6667, 0.1822], ["N", 0.8333, 0.1667, 0.1822], ["Ga", 0.0, 0.5, 0.2245], ["Ga", 0.1667, 0.8333, 0.2245], ["Ga", 0.0, 0.0, 0.2245], ["Ga", 0.1667, 0.3333, 0.2245], ["Ga", 0.3333, 0.6667, 0.2245], ["Ga", 0.3333, 0.1667, 0.2245], ["Ga", 0.5, 0.5, 0.2245], ["Ga", 0.6667, 0.8333, 0.2245], ["Ga", 0.5, 0.0, 0.2245], ["Ga", 0.6667, 0.3333, 0.2245], ["Ga", 0.8333, 0.6667, 0.2245], ["Ga", 0.8333, 0.1667, 0.2245], ["N", 0.1667, 0.6667, 0.2384], ["N", 0.3333, 1.0, 0.2384], ["N", 0.1667, 0.1667, 0.2384], ["N", 0.3333, 0.5, 0.2384], ["N", 0.5, 0.8333, 0.2384], ["N", 0.5, 0.3333, 0.2384], ["N", 0.6667, 0.6667, 0.2384], ["N", 0.8333, 1.0, 0.2384], ["N", 0.6667, 0.1667, 0.2384], ["N", 0.8333, 0.5, 0.2384], ["N", 0.0, 0.8333, 0.2384], ["N", 1.0, 0.3333, 0.2384], ["H", 0.3333, 1.0, 0.2604], ["H", 0.1667, 0.1667, 0.2604], ["H", 0.3333, 0.5, 0.2604], ["H", 0.5, 0.8333, 0.2604], ["H", 0.6667, 0.6667, 0.2604], ["H", 0.6667, 0.1667, 0.2604], ["H", 0.8333, 0.5, 0.2604], ["H", 0.0, 0.8333, 0.2604], ["H", 1.0, 0.3333, 0.2604], ["La", 0.0836, 0.9339, 0.843], ["O", 0.4141, 0.1597, 0.7552], ["O", 0.6028, 0.304, 0.8281], ["O", 0.6401, 0.2814, 0.6444], ["O", 0.0285, 0.1135, 0.8423], ["La", 0.4387, 0.9448, 0.7385], ["La", 0.4274, 0.3027, 0.7979], ["O", 0.0123, 0.4998, 0.96], ["O", 0.5423, 0.2291, 0.9124], ["O", 0.1495, 0.0295, 0.8881], ["N", 0.5085, 0.0116, 0.9586], ["O", 0.8636, 0.1942, 0.7558], ["Ta", 0.684, 0.1867, 0.9365], ["O", 0.0382, 0.6612, 0.9102], ["O", 0.5056, 0.1602, 0.699], ["O", 0.1444, 0.4414, 0.7606], ["Ta", 0.5519, 0.6012, 0.7265], ["N", 0.9201, 0.4667, 0.82], ["O", 0.7752, 0.4884, 0.8693], ["O", 0.3497, 0.6764, 0.7993], ["O", 0.8617, 0.7104, 0.8292], ["O", 0.8136, 0.7565, 0.899], ["Ta", 0.4668, 0.3208, 0.9387], ["Ta", 0.2239, 0.368, 0.7347], ["N", 0.3725, 0.3675, 0.9107], ["La", 0.5032, 0.78, 0.6742], ["O", 0.3066, 0.8314, 0.6985], ["O", 0.8325, 0.7043, 0.96], ["O", 0.1489, 0.3384, 0.9617], ["O", 0.2388, 0.8456, 0.7643], ["O", 0.3761, 0.5085, 0.6975], ["La", 0.2196, 0.9754, 0.9303], ["Ta", 0.5465, 0.8602, 0.8135], ["Ta", 0.8501, 0.8302, 0.6738], ["O", 0.6342, 0.0012, 0.6988], ["La", 0.1294, 0.9755, 0.7593], ["O", 0.6616, 0.6932, 0.6907], ["Ta", 0.4661, 0.2858, 0.7237], ["N", 0.4349, 0.7438, 0.8515], ["O", 0.3427, 0.2023, 0.6445], ["La", 0.8091, 0.5632, 0.9242], ["N", 0.9226, 0.7172, 0.7003], ["La", 0.2745, 0.0006, 0.6715], ["N", 0.5094, 0.6925, 0.9118], ["N", 0.6497, 0.4661, 0.7181], ["La", 0.6319, 0.1823, 0.8655], ["N", 0.4981, 0.4894, 0.9588], ["O", 0.6491, 0.8547, 0.9607], ["La", 0.1683, 0.2511, 0.8797], ["La", 0.7582, 0.9518, 0.7402], ["La", 0.7496, 0.4902, 0.668], ["N", 0.086, 0.3625, 0.7064], ["La", 0.8508, 0.9227, 0.9325], ["O", 0.0013, 0.9827, 0.6475], ["Ta", 0.9277, 0.3435, 0.7287], ["O", 0.1584, 0.7408, 0.8522], ["O", 0.3384, 0.1729, 0.9617], ["N", 0.8307, 0.189, 0.9607], ["O", 0.1582, 0.8092, 0.6455], ["N", 0.1856, 0.3384, 0.6467], ["La", 0.1042, 0.6232, 0.7819], ["O", 0.6816, 0.5278, 0.7939], ["Ta", 0.786, 0.7421, 0.7917], ["Ta", 0.3437, 0.364, 0.6655], ["Ta", 0.6543, 0.1479, 0.6725], ["N", 0.3236, 0.8165, 0.9116], ["Ta", 0.1708, 0.6474, 0.9363], ["O", 0.2086, 0.0773, 0.8037], ["O", 0.0437, 0.9958, 0.9598], ["O", 0.2649, 0.3777, 0.8038], ["O", 0.9591, 0.4919, 0.646], ["N", 0.906, 0.974, 0.7019], ["Ta", 0.5019, 0.8595, 0.936], ["O", 0.9103, 0.9444, 0.7836], ["N", 0.3459, 0.6733, 0.9584], ["O", 0.784, 0.1393, 0.6445], ["O", 0.1336, 0.1942, 0.7529], ["N", 0.1696, 0.4899, 0.9143], ["O", 0.9929, 0.172, 0.9133], ["O", 0.3974, 0.008, 0.8592], ["Ta", 0.9978, 0.3154, 0.9362], ["N", 0.4246, 0.4253, 0.7484], ["Ta", 0.3344, 0.825, 0.8693], ["O", 0.6578, 0.3351, 0.9597], ["La", 0.978, 0.1749, 0.6719], ["O", 0.6496, 0.0224, 0.8355], ["N", 0.6559, 0.7754, 0.8141], ["Ta", 0.8425, 0.6187, 0.7344], ["O", 0.9516, 0.7301, 0.7705], ["O", 0.8404, 0.6903, 0.6431], ["N", 0.8046, 0.2901, 0.696], ["O", 0.5124, 0.4892, 0.6453], ["N", 0.9452, 0.5188, 0.74], ["La", 0.0084, 0.5037, 0.871], ["La", 0.6347, 0.695, 0.8675], ["O", 0.1623, 0.7919, 0.9622], ["Ta", 0.3322, 0.5395, 0.8276], ["N", 0.7171, 0.7064, 0.7512], ["La", 0.1321, 0.6182, 0.6771], ["O", 0.3119, 0.6522, 0.6458], ["O", 0.7096, 0.85, 0.6468], ["N", 0.2997, 0.2386, 0.7015], ["O", 0.1706, 0.4491, 0.8498], ["N", 0.8384, 0.318, 0.9112], ["O", 0.6347, 0.0174, 0.9103], ["La", 0.0225, 0.2006, 0.7982], ["O", 0.4896, 0.9934, 0.6484], ["Ta", 0.3779, 0.5342, 0.9312], ["Ta", 0.7693, 0.4909, 0.8276], ["O", 0.5089, 0.7488, 0.7291], ["O", 0.4627, 0.4943, 0.843], ["O", 0.5766, 0.9416, 0.7764]]}, "definitions": "The barrier for holes is the channel's valence edge less the insulator's, and that for electrons is the insulator's conduction edge less the channel's. By our own rule, the glass's valence edge passes over one filled level for every 20 anions, which in oxides usually puts it 0.2 to 0.7 eV under the highest, and with nitrogen can put it further. Its conduction edge passes over up to as many empty levels that are spread over fewer than ten atoms.", "run_times": ["r²SCAN and HSE06 on the channel's crystal (4 atoms): 11 s on 16 vCPUs (Intel Xeon).", "melt, quench and vibrations of the glass with PET-MAD, 6 runs (93 atoms): 2,244 to 2,349 s each on 4 vCPUs (AMD EPYC).", "r²SCAN relaxation of the glass in the DFT code, 6 runs (93 atoms): 164 to 508 s each on 16 vCPUs (AMD EPYC, Intel Xeon).", "levels of the glass in the DFT code, once with HSE06 and twice with dielectric-dependent PBE0, 6 runs (93 atoms): 208 to 1,402 s each on 16 vCPUs (AMD EPYC, Intel Xeon).", "melt and quench of the insulator on the channel with PET-MAD, 10 runs (280 atoms): 1,127 to 1,968 s each on 16 vCPUs (AMD EPYC).", "r²SCAN relaxation of the stack in the DFT code, 10 runs (370 atoms): 509 to 1,517 s each on 16 vCPUs (AMD EPYC, Intel Xeon)."]}